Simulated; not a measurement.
{"formula": "DyFeO3", "space_group": "Pnma", "property": "relaxed structure and ground state", "method": {"name": "PBE+U (U = 3.5 eV on Fe)", "program": "our DFT code", "in_general": "The crystal is relaxed with density functional theory in our DFT code, a plane-wave PAW code, using PBE+U, with spin. That is PBE, a GGA functional, with Dudarev's U of 2.4 eV on V, 2.8 eV on Cr, 3.9 eV on Mn, 3.5 eV on Fe, 3.32 eV on Co, 6.2 eV on Ni, 4.38 eV on Mo and 6.2 eV on W. DFT starts from a learned potential's guess (PET-MAD or PET-OMat) where that lies near the starting structure, and from the starting structure too where the guess goes far. A few collinear magnetic orders are tried wherever a moment survives, and the relaxation keeps the starting symmetry unless such an order, or an order of the orbitals, lowers it. All this is at 0 K, for perfectly ordered crystals, without zero-point energy, spin–orbit coupling or long-range dispersion forces. Each U acts on the metal's d orbitals, made orthogonal to its neighbours' orbitals. The values are those that Wang et al. use (2021, Sci. Rep. 11, 15496), but we refitted V's, Cr's and Fe's to measured enthalpies, since theirs act on other orbitals and are too strong on these. With a U the d electrons can settle in several states, so our DFT code searches for the lowest within the cell. Where its orbitals have less symmetry than the crystal, the atoms are free to follow.", "caveats": ["Holding 4f in the core leaves false steps in formation energy. Beyond La's own error against measurement, our sesquioxides in plain PBE are bound too weakly by 0.5 eV for each Pr, 0.3 for Nd and 0.2 for Sm or Lu, while Gd to Tm lie within 0.1.", "The steps are smaller in halides and alloys. The energy above competing phases mostly cancels these steps. A frozen 4f shell overstates the lanthanides' contraction. In our r²SCAN tests against measured cells, insulators' volumes were typically 2% too large with Pr or Nd and 1 to 2% too small with Dy to Tm, against 0.5% too large with Y, La or Lu.", "The reference energies of O₂, F₂, Cl₂ and each metal with a U, and most values of U, were fitted to measured formation enthalpies, which may have included this crystal's.", "Our PAW files hold the 4f electrons of Dy in the core, as those of a trivalent ion, so its 4f moments and levels are left out unless a method treats that shell by name."]}, "notes": ["Dy is calculated as trivalent, with its 4f electrons held in the core, so their moment and levels are left out. Its PAW file is pslibrary's, regenerated by Quantum ESPRESSO 7.5's atomic code with an added f projector that was set by agreement with VASP."], "structure": {"cell": {"a": 5.648, "b": 7.704, "c": 5.318}, "sites": [["Dy", "4c", 0.0696, 0.25, 0.4797], ["Fe", "4a", 0, 0, 0], ["O", "4c", 0.4575, 0.25, 0.616], ["O", "8d", 0.1954, 0.5597, 0.6933]], "relaxed_in": "PBE+U (U = 3.5 eV on Fe)", "starting_structure": "a measured one from the Crystallography Open Database", "before_relaxation": {"space_group": "Pnma", "cell": {"a": 5.596, "b": 7.629, "c": 5.301}, "sites": [["Dy", "4c", 0.0666, 0.25, 0.4828], ["Fe", "4a", 0, 0, 0], ["O", "4c", 0.4626, 0.25, 0.6081], ["O", "8d", 0.1967, 0.5557, 0.6925]]}}, "values": {"volume_Å3_per_atom": 11.57, "density_g_per_cm3": 7.64, "formation_energy_eV_per_atom": -2.791, "band_gap_eV": 2.11, "least_direct_gap_eV": 2.11, "magnetic_order_without_4f_moments": "antiferromagnetic", "net_spin_moment_without_4f_moments_μB_per_formula_unit": 0.0, "largest_atomic_spin_moment_without_4f_moments_μB": 3.83}, "measured": ["Measured at 293 K: a = 5.596 Å, b = 7.629 Å and c = 5.301 Å (Streltsov and Ishizawa, Acta Crystallographica B, 1999; COD 2003125). The relaxed volume is 2.2% larger. In the measured cell, the relaxed fractional coordinates put every atom within 0.06 Å of its measured place."], "notes_on_the_results": {"notes": ["Relaxed DyFeO₃: space group Pnma, 20 atoms in the primitive cell, 11.57 Å³ per atom, 7.64 g/cm³", "Neighbours: Dy has 8 O at 2.24 to 2.74 Å [1 more O at 3.23 Å]. Fe has 6 O (2 at 2.02, 2 at 2.04 and 2 at 2.06 Å) [FeO₆ octahedron]. O1 has 2 Fe at 2.04 Å (142° apart) and 2 Dy at 2.24 and 2.31 Å. O2 has 2 Fe at 2.02 and 2.06 Å (144° apart) and 3 Dy (1 at 2.29, 1 at 2.50 and 1 at 2.74 Å). The shortest Dy–Fe distance is 3.10 Å, Dy–Dy 3.73 Å and Fe–Fe 3.85 Å.", "Formation energy: −2.791 eV per atom, from hcp Dy (space group P6_3/mmc), Fe's fitted energy and O₂'s fitted energy.", "Holding 4f in the core leaves false steps in formation energy. Beyond La's own error against measurement, our sesquioxides in plain PBE are bound too weakly by 0.5 eV for each Pr, 0.3 for Nd and 0.2 for Sm or Lu, while Gd to Tm lie within 0.1. The steps are smaller in halides and alloys. The energy above competing phases mostly cancels these steps. A frozen 4f shell overstates the lanthanides' contraction. In our r²SCAN tests against measured cells, insulators' volumes were typically 2% too large with Pr or Nd and 1 to 2% too small with Dy to Tm, against 0.5% too large with Y, La or Lu.", "Magnetism: antiferromagnetic, with no net moment. Spins are opposed in all of the Fe–Fe pairs at 3.85 Å and in all at 3.88 Å. The spins form alternating (110) layers, 2.3 Å apart. The pairs that O bridges at over 140° are Fe–O–Fe at 3.85 Å (142°) and 3.88 Å (144°), all opposed. The moments within atomic spheres, whose radii are about 0.4 of each atom's shortest bond and so grow with it, are Fe ±3.83 μB. Dy's 4f moment is left out, since its 4f electrons are held in the core.", "This is the lowest state found from 18 collinear starts. On the structure relaxed from parallel spins, rougher runs with fewer k-points give the states these energies in meV per Fe, by the share of Fe–Fe pairs that are opposed: this order (all at 3.86 Å, all at 3.89 Å and none at 5.34 Å), −232; half at 3.86 Å, all at 3.89 Å and none at 5.34 Å, −202; none at 3.86 Å, all at 3.89 Å and none at 5.34 Å, −170; all at 3.86 Å, half at 3.89 Å and none at 5.34 Å, −163; parallel, 0. With each relaxed and with the full k-points, this state lies 239 meV per Fe below parallel spins. The list leaves out further states, from −161 up.", "Occupations of the d shells' natural orbitals, out of 1 for each spin, with U = 3.5 eV on Fe: Fe, majority 1.00 × 3, 0.99, 0.98 and minority 0.31, 0.29, 0.11, 0.10, 0.09.", "Band gap (PBE+U): 2.11 eV, direct, at the zone-boundary point k = (0, 0.5, 0.5). Here k is in the reciprocal axes of the conventional cell."]}, "run_times": {"this_calculation": ["Our DFT code, PBE+U single point, 18 runs: from 7 s (20 atoms, 72 k-points, light settings) to 83 s (40 atoms, 36 k-points, spin-polarised, light settings) on 4 vCPUs, summing to 10 min.", "Our DFT code, PBE+U single point, 7 runs (spin-polarised): from 15 s (20 atoms, 180 k-points) to 27 s (20 atoms, 72 k-points, light settings) on 16 vCPUs, summing to 2.5 min.", "Our DFT code, PBE+U relaxation, 2 runs (20 atoms, spin-polarised): 25 s (36 k-points, 6 steps) and 64 s (90 k-points, 7 steps) on 16 vCPUs (AMD EPYC).", "Our DFT code, PBE+U relaxation (20 atoms, 36 k-points, spin-polarised, 13 steps): 9.8 min on 4 vCPUs (Intel Xeon).", "Our DFT code, PBE+U search for the lowest filling of the orbitals (20 atoms, 18 k-points, spin-polarised, light settings): 23 s on 4 vCPUs (AMD EPYC).", "Our DFT code, PBE+U single point with band energies, 2 runs (20 atoms, 180 k-points, spin-polarised): 13 s (bands at 5 k-points) and 18 s (bands at 102 k-points) on 16 vCPUs (AMD EPYC).", "Together these used 2.6 vCPU-hours."]}}